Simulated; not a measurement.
{"formula": "RbNiI3", "space_group": "P6_3/mmc", "property": "magnetic ordering temperature, exchange couplings and magnons", "method": {"name": "r²SCAN+U+rVV10 (U = 2.4 eV on Ni) fit to collinear orders' energies, with a classical Monte Carlo", "program": "The DFT code and UppASD 6.0.2", "known_error": "On oxides and fluorides with a U it was mostly too low, and came within a quarter of the measured ordering temperature for 7 of 9 in our first test but only 1 of 11 in a second, where it gave 0.1 to 2 times the measured one, and it was far too high for a ferromagnetic iodide."}, "notes": ["These values belong to the calculated collinear order, which may well not be the real one, and another order would have others.", "The couplings are from the energies of collinear orders, with the relaxed crystal held. 10 runs were made, in cells of up to 20 atoms. The k-meshes have 18 to 36 points.", "The Curie–Weiss temperature is much rougher than an ordering temperature, and can have the wrong sign where couplings compete.", "A coupling's neighbours are the number of such pairs that an atom of its first site has, on average.", "With the same couplings, quantum spins S would have mean-field and Curie–Weiss temperatures (S + 1)/S times as large as these classical ones.", "With a U the couplings and magnons may still be too strong. Classical spins order too low, which can hide that in the temperature.", "The values leave out spin–orbit coupling.", "The remaining notes are on the crystal's structure and ground state.", "In our tests on five chlorides and bromides, the gap in r²SCAN with a U was up to 1.5 eV too narrow.", "With spin–orbit coupling a gap in r²SCAN+U+rVV10 is usually too narrow, so it needn't be nearer the real one than the gap without.", "r²SCAN+U+rVV10 can choose the wrong magnetic order, or give one to a crystal that really has none."], "caution": "Some of these results are doubtful; see the notes after them.", "values": {"neel_temperature_K": null, "mean_field_temperature_K": null, "curie_weiss_temperature_K": -85, "model_keeps_the_order": null, "magnon_bandwidth_meV": null, "mean_spins_with_what_they_induce_μB": {"Ni": 2.0}, "chief_couplings": [{"pair": "Ni–Ni", "distance_Å": 3.33, "neighbours": 2, "spins": "opposed", "J_meV": -5.53}, {"pair": "Ni–Ni", "distance_Å": 7.87, "neighbours": 6, "spins": "67% opposed", "J_meV": -1.83}]}, "structure": {"cell": {"a": 7.868, "c": 6.669}, "sites": [["Rb", "2c", "1/3", "2/3", 0.25], ["Ni", "2a", 0, 0, 0], ["I", "6h", 0.8379, 0.6758, 0.25]], "relaxed_in": "r²SCAN+U+rVV10 (U = 2.4 eV on Ni)", "starting_structure": "a guess, made by putting other elements into another crystal's structure, and relaxing or resizing it with learned potentials"}, "ground_state": {"method": "r²SCAN+U+rVV10", "program": "dft", "energy_above_hull_meV_per_atom": 26, "magnetic_order": "antiferromagnetic"}, "notes_on_the_results": {"notes": ["They are fitted to E = −Σ J e·e over pairs of unit vectors, so a positive J favours parallel spins. There are 3 couplings, out to 7.9 Å, which take in those of longer bonds. Of the couplings, 1 is too small to tell from none, and taken as none. The fit misses the energies by 0.57 meV per spin, where those energies span 18 meV per spin. So large a misfit could hide weak couplings that matter, so the results are rough.", "All of one atom's couplings add up to: Ni +14.7 meV. In such a sum each counts as positive where it favours this order. In the model, parallel spins lie 18 meV per spin above this order, with the structure held.", "Cooled in UppASD, the model ends in a spiral or canted state, 0.91 meV per spin below this order. That gain is 11.0% of the cooled state's energy. In that state the Ni–Ni pairs at 7.87 Å that are parallel in this order have a mean cosine of −0.50, and the Ni–Ni pairs at 7.87 Å that are opposed in this order have a mean cosine of −0.50. The gain is under twice what the fit misses its own energies by, so it doesn't show which state is really lower.", "In a classical Monte Carlo (UppASD) the cooled state orders at 34 K, against 64 K in mean field. Since that state isn't the collinear order that was calculated, neither of its temperatures is given as a value.", "The remaining notes are on the crystal's structure and ground state.", "The ground state's band edges weren't searched for again with spin–orbit coupling, so its gap with that may be too wide."]}, "run_times": {"this_property": ["r²SCAN+U+rVV10 single point, 5 runs (20 atoms, spin-polarised): from 10 s (18 k-points) to 26 s (3×3×3 k-mesh) on 16 vCPUs (Intel Xeon), summing to 89 s.", "r²SCAN+U+rVV10 single point, 5 runs (spin-polarised): from 25 s (10 atoms, 36 k-points) to 55 s (20 atoms, 18 k-points) on 4 vCPUs (Intel Xeon), summing to 3.2 min.", "UppASD, classical Heisenberg Monte Carlo temperature scan with the model's ground state (4 spins and 16 couplings per cell, supercells of some thousands of spins): 28 s on 16 vCPUs (AMD EPYC).", "Together these used 44 vCPU-minutes."]}}